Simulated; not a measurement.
{"step": "Ta(N(CH3)2)(NH3)* → Ta(HN(CH3)2)(NH2)*", "face": "ε-TaN(10-11)", "about": "Part of a network of reactions for the thermal atomic layer deposition of TaN on itself. The slab was cut from the crystal at rev-vdW-DF2's lattice (a = 5.210, c = 2.913 Å), and is 9.2 Å thick, with its lowest 58% of atoms held and N outermost. In rev-vdW-DF2 it had the lowest surface energy of 12 endings with the film's own formula, of 4 low-index faces that aren't polar, each in its smallest cell. In rev-vdW-DF2's tests of this slab with Cl, CO and an adatom, a finer k-mesh than the energies' moved an energy of adsorption by up to 0.02 eV (0.7%), a wider cell (where the site was the same) by 0.006 eV (0.3%), and more held layers by 0.03 eV (1.1%), where the percentages are of those energies' mean size. Vibrations are taken on a rigid slab, so by the reduced mass the stretch of a bond to one of its N, other than H's, can be a quarter or more too low. The film is taken to be this form of the crystal, though it may grow in another, or be amorphous.", "method": "Plane-wave PAW DFT in our DFT code. rev-vdW-DF2 made the structures and vibrations, from starts that learned potentials proposed, and r²SCAN+rVV10, optB88-vdW and RPBE are single points on those structures. optB88-vdW is close kin to rev-vdW-DF2, so their agreement shows little, and RPBE has no dispersion, so it binds large fragments too weakly. A star marks what is adsorbed. Each fragment is alone in its cell on a clean face, where a film that grows is crowded and rough. Energies are electronic, with no zero-point energy unless they say so. The slab is Ta48N48, with its lowest 56 atoms held, in a cell of 1.12 nm² by 27.5 Å, with a dipole correction. Its k-mesh is 2×2 shifted for structures and 3×3 shifted for energies, which are extrapolated from a Gaussian smearing of 0.2 eV. Each energy had a search for lower electronic states. rev-vdW-DF2's also tested for a magnet, and the other methods have spin only where it found one. Wavenumbers are with the slab held still, so by the reduced mass the stretch of a bond to one of its atoms is too low, by up to about half where that atom is much the lighter. Reactants and products are each at their lowest found, and apart, from runs that aren't among those timed here. Atoms count as bonded within 1.22 times the sum of their covalent radii plus 0.1 Å, and hollows of different stacking aren't told apart.", "search": "The learned potential PET-MAD began 18 scans and 40 guesses with the bonds half made, and refined the lowest, which it also tried at 24 other places. Another learned potential climbed from 32 copies of the lowest tops. DFT tried 3 of the lowest paths, and a lower one may exist. Moves between sites and conformers are taken to be faster than the step. One calculator jumped between all these structures, which is the likely cause of any warning on its trajectory's energy.", "known_errors": ["Against 15 barriers of small molecules on Ru, Rh, Ir and NiAl, derived from measurements (three are those of functionals that match molecular beams, one of them RPBE), the mean absolute error was 0.41 eV (46% of the mean size) in rev-vdW-DF2, 0.50 (55%) in r²SCAN+rVV10, 0.35 (39%) in optB88-vdW and 0.16 (18%) in RPBE. On average rev-vdW-DF2 put the 7 from the gas 0.56 eV (77%) too low, the 5 splittings on the surface 0.29 eV (31%) too low and the 3 recombinations 0.28 eV (22%) too high. In rev-vdW-DF2, 29 differences between them of over 0.2 eV (0.87 on average) were 58% off, and 86% had the right sign. So rev-vdW-DF2 missed our pass mark (0.2 eV and 25%, with differences under 50% off and 85% right in sign). RPBE met it. Trends between faces are barely tested. No measured case had a halogen, a precursor or a large ligand, or was on Mo or a silicide.", "In all 26 whole reactions that were checked against tabulated enthalpies (of metal halides, carbonyls and RuO₄), all four methods put the way from the gaseous precursor to the film too far uphill, by a mean 1.6 to 1.9 eV a molecule (47% to 57% of the mean size). Their spread doesn't show this error, and how it's shared among the steps is unknown.", "A random 162 steps were searched again on PET-MAD alone, about three times as hard and from another seed. In rev-vdW-DF2 its top was over 0.1 eV lower (about 14% of a typical barrier) in 24, and that much higher in 11. Only 10 of the lower ones were converged saddles that lead to the products, and those were at most 0.5 eV lower.", "As a test of the program alone, VASP made r²SCAN+rVV10 single points on the same structures for 1099 steps of smaller fragments without spin. Its barriers differed from our DFT code's by a mean 0.004 eV (0.6% of their mean size), and by at most 0.03."], "outcome": "The top is a saddle that was converged on DFT's forces, with a negative curvature along its mode. DFT relaxations from its two sides gave the structures before and after it. Those could stop at 0.05 eV/Å, so either may be a shelf and no true minimum.", "top_above_the_reactants_eV": {"rev-vdW-DF2": 0.87, "r²SCAN+rVV10": 0.9, "optB88-vdW": 0.94, "RPBE": 0.88, "range": "0.07 eV, 8% of their mean size (0.07 eV without RPBE)"}, "reaction_energy_eV": {"rev-vdW-DF2": -0.23, "r²SCAN+rVV10": -0.25, "optB88-vdW": -0.21, "RPBE": -0.22, "range": "0.04 eV, 18% of their mean size (0.04 eV without RPBE)", "signs": "agree"}, "rates": {"about": "By transition-state theory, at kT/h over the highest in free energy of the top and the two sides, with no tunnelling, diffusion or count of equivalent paths. Where two fragments meet, a constant is per site, and is to be multiplied by both coverages. The adsorbate's atoms vibrate harmonically on a rigid slab, with imaginary modes and those under 50 cm⁻¹ raised to that, which understates the entropy of what is loosely bound.", "°C": [200, 300, 400], "forward": {"rev-vdW-DF2_zero_point_change_to_the_top_eV": -0.12, "rev-vdW-DF2_prefactor_over_the_top_at_300_°C_per_s": "2.1e+12", "log10_rate_constant_per_s": {"rev-vdW-DF2": [4.3, 5.7, 6.7], "r²SCAN+rVV10": [4.0, 5.5, 6.5], "optB88-vdW": [3.5, 5.1, 6.2], "RPBE": [4.2, 5.6, 6.6], "range": [0.8, 0.6, 0.5], "range_without_RPBE": [0.8, 0.6, 0.5]}}, "backward": {"rev-vdW-DF2_zero_point_change_to_the_top_eV": -0.16, "rev-vdW-DF2_prefactor_over_the_top_at_300_°C_per_s": "9.3e+12", "log10_rate_constant_per_s": {"rev-vdW-DF2": [2.9, 4.7, 6.0], "r²SCAN+rVV10": [2.5, 4.3, 5.7], "optB88-vdW": [2.3, 4.2, 5.6], "RPBE": [2.9, 4.7, 6.0], "range": [0.6, 0.5, 0.4], "range_without_RPBE": [0.6, 0.5, 0.4]}}}, "in_rev-vdW-DF2": {"apart": {"Ta(N(CH3)2)(NH3)*": "Ta to 2 N and 4 Ta", "Ta(HN(CH3)2)(NH2)*": "Ta to 2 N and 4 Ta; N to 1 Ta"}, "along_the_path": {"before": {"eV_against_the_top_on_the_structures_mesh": -0.29, "parting_N11–H12_Å": 1.04, "forming_N6–H12_Å": 2.19, "bonded": "Ta to 2 N and 4 Ta; N to 1 Ta"}, "top": {"eV_against_the_top_on_the_structures_mesh": 0.0, "parting_N11–H12_Å": 1.26, "forming_N6–H12_Å": 1.41, "bonded": "Ta to 2 N and 4 Ta; N to 1 Ta"}, "after": {"eV_against_the_top_on_the_structures_mesh": -0.92, "parting_N11–H12_Å": 2.68, "forming_N6–H12_Å": 1.03, "bonded": "Ta to 2 N and 4 Ta; N to 1 Ta"}}, "at_the_top": {"bonds_to_the_slab_Å": {"Ta1–N(s)": [1.95, 2.04], "Ta1–Ta(s)": [2.76, 2.96, 3.06, 3.41], "N11–Ta(s)": [2.35]}, "own_bonds_Å": {"Ta1–N6": 2.13, "C2–N6": 1.46, "N6–C7": 1.46, "Ta1–N11": 2.41, "Ta1–H12": 2.17, "N11–H12": 1.26}, "bader_charge_e": 0.87, "bader_charges_e": {"Ta1": 1.46, "C2": 0.31, "N6": -1.17, "C7": 0.34, "N11": -1.26}, "work_function_eV": {"clean": 4.28, "with_it": 3.19}, "d_band_centre_of_the_bonded_atoms_when_clean_eV": 0.95, "largest_move_of_a_slab_atom_Å": 0.18, "wavenumbers_cm-1": "1126i 27 59 71 87 108 132 175 182 201 234 242 301 357 488 499 547 720 822 908 1042 1068 1124 1140 1230 1393 1416 1421 1435 1446 1451 1464 1565 1614 2866 2882 2918 2925 2934 2998 3282 3384", "structure_Å": "Ta1 0.00 0.00 0.96; C2 -0.19 -0.62 3.86; H3 0.31 -1.47 3.37; H4 0.31 -0.47 4.84; H5 -1.24 -0.91 4.05; N6 -0.10 0.57 3.02; C7 -0.78 1.74 3.57; H8 -0.66 2.60 2.88; H9 -1.86 1.56 3.69; H10 -0.36 2.02 4.55; N11 2.18 0.63 1.78; H12 1.23 0.74 2.60; H13 2.84 -0.05 2.19; H14 2.65 1.55 1.77; Ta(s) -1.59 0.24 -1.27; Ta(s) 0.43 -2.42 -0.85; Ta(s) 0.37 2.86 -0.87; N(s) 0.50 0.82 -0.84; Ta(s) 2.58 0.15 -0.48; N(s) -1.14 -1.36 0.17"}}, "run_times": ["a search for a fragment's poses with the learned potential PET-MAD (110 atoms): 1,008 s on 16 vCPUs (Intel Xeon).", "a search for a step's saddles with the learned potential PET-MAD (110 atoms): 1,107 s on 16 vCPUs (AMD EPYC).", "rev-vdW-DF2 search for a saddle and its ends in our DFT code, with the learned potential PET-MAD choosing the steps, 2 runs (110 atoms): 2,385 to 2,861 s each on 16 vCPUs (AMD EPYC, Intel Xeon).", "rev-vdW-DF2 relaxation of a slab in our DFT code (96 atoms): 72 s on 16 vCPUs (AMD EPYC).", "rev-vdW-DF2 single point on a slab in our DFT code, with a search for lower electronic states, 3 runs (96 to 110 atoms): 88 to 710 s each on 16 vCPUs (AMD EPYC, Intel Xeon).", "r²SCAN+rVV10 single point on a slab in our DFT code, with a search for lower electronic states, 2 runs (96 to 110 atoms): 280 to 485 s each on 16 vCPUs (AMD EPYC, Intel Xeon).", "optB88-vdW single point on a slab in our DFT code, with a search for lower electronic states, 2 runs (96 to 110 atoms): 127 to 162 s each on 16 vCPUs (Intel Xeon).", "RPBE single point on a slab in our DFT code, with a search for lower electronic states, 2 runs (96 to 110 atoms): 103 to 327 s each on 16 vCPUs (Intel Xeon).", "searches for saddles and their ends with a learned potential, and not DFT (110 atoms): 19 s on one shared H100.", "rev-vdW-DF2 force constants of an adsorbate by finite differences in our DFT code, 3 runs (110 atoms): 815 to 1,335 s each on 16 vCPUs (AMD EPYC)."]}